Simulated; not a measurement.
{"formula": "NiTa2O6", "space_group": "P4_2/mnm", "property": "relaxed structure and ground state", "method": {"name": "revPBE", "program": "dft", "in_general": "The crystal is relaxed with density functional theory in a plane-wave PAW code, using revPBE, a GGA functional, with spin. DFT starts from a learned potential's guess (PET-MAD or PET-OMat) where that lies near the starting structure, and from the starting structure too where the guess goes far. A few collinear magnetic orders are tried wherever a moment survives, and the relaxation keeps the starting symmetry unless such an order lowers it. All this is at 0 K, for perfectly ordered crystals, without zero-point energy, spin–orbit coupling, a Hubbard U or long-range dispersion forces."}, "structure": {"cell": {"a": 4.816, "c": 9.15}, "sites": [["Ni", "2a", 0, 0, 0], ["Ta", "4e", 0, 0, 0.3304], ["O", "4f", 0.3114, 0.3114, 0], ["O", "8j", 0.2963, 0.2963, 0.325]], "relaxed_in": "revPBE", "starting_structure": "a measured one from the Crystallography Open Database", "before_relaxation": {"space_group": "P4_2/mnm", "cell": {"a": 4.722, "c": 9.15}, "sites": [["Ni", "2a", 0, 0, 0], ["Ta", "4e", 0, 0, 0.3316], ["O", "4f", 0.307, 0.307, 0], ["O", "8j", 0.297, 0.297, 0.327]]}}, "values": {"volume_Å3_per_atom": 11.79, "density_g_per_cm3": 8.08, "formation_energy_eV_per_atom": -2.213, "band_gap_eV": 1.52, "least_direct_gap_eV": 1.54, "magnetic_order": "antiferromagnetic", "net_spin_moment_μB_per_formula_unit": 0.0, "largest_atomic_spin_moment_μB": 1.57}, "measured": ["Measured at an unlisted temperature: a = 4.722 Å and c = 9.150 Å (Müller-Buschbaum and Wichmann, Zeitschrift für anorganische und allgemeine Chemie, 1986; COD 2002356). The relaxed volume is 4.0% larger. In the measured cell, the relaxed fractional coordinates put every atom within 0.03 Å of its measured place."], "notes_on_the_results": {"notes": ["Relaxed NiTa₂O₆: space group P4_2/mnm, 18 atoms in the primitive cell, 11.79 Å³ per atom, 8.08 g/cm³", "Neighbours: Ni has 6 O at 2.12 Å [NiO₆ octahedron, angles 82 to 98°]. Ta has 6 O (2 at 1.99, 2 at 2.01 and 2 at 2.02 Å) [TaO₆ octahedron, angles 79 to 96°]. O1 has 2 Ta at 2.01 Å and 1 Ni at 2.12 Å. O2 has 2 Ta at 1.99 and 2.02 Å and 1 Ni at 2.12 Å. The shortest Ni–Ta distance is 3.02 Å and Ta–Ta 3.10 Å.", "Formation energy: −2.213 eV per atom, from ferromagnetic fcc Ni (space group Fm-3m), bcc Ta (space group Im-3m) and O₂ molecules.", "Magnetism: antiferromagnetic, with no net moment. Spins are opposed in half of the Ni–Ni pairs at 4.82 Å and in half at 5.70 Å. The spins form (100) layers 2.4 Å apart, two up and two down. The moments within atomic spheres, whose radii are about 0.4 of each atom's shortest bond and so grow with it, are Ni ±1.57, O1 ±0.03, O2 ±0.05 μB.", "This is the lowest state found from six collinear starts. On the structure relaxed from parallel spins, rougher runs with fewer k-points give the states these energies in meV per Ni, by the share of Ni–Ni pairs that are opposed: this order (half at 4.82 Å and half at 5.70 Å), −11.8; parallel, 0; none at 4.82 Å and half at 5.70 Å, +0.1; none at 4.82 Å and all at 5.70 Å, +0.2; all at 4.82 Å and half at 5.70 Å, +0.4. With the full k-points, and relaxed only where that promised a gain, this state lies 11.6 meV per Ni below parallel spins. Relaxing this order promised next to no gain, so its structure is the one to which the parallel start relaxed. The list leaves out the state without moments, which lies at +956.", "Band gap (revPBE): 1.52 eV, indirect. The least direct gap is 1.54 eV. That is in the zone of the magnetic cell, which is twice as large as the crystal's primitive cell and folds its bands."]}, "run_times": {"this_calculation": ["revPBE single point, 10 runs: from 4 s (18 atoms, 36 k-points, light settings) to 65 s (36 atoms, 18 k-points, spin-polarised, light settings) on 4 vCPUs (AMD EPYC), summing to 5.1 min.", "revPBE single point (36 atoms, 96 k-points, spin-polarised): 48 s on 16 vCPUs (AMD EPYC).", "revPBE relaxation (18 atoms, 75 k-points, spin-polarised, 7 steps): 1.8 min on 4 vCPUs (AMD EPYC).", "revPBE single point with band energies, 3 runs (36 atoms, 96 k-points, spin-polarised): from 44 s (bands at 17 k-points) to 79 s (bands at 55 k-points) on 16 vCPUs (AMD EPYC), summing to 3.0 min.", "Together these used 89 vCPU-minutes."]}}